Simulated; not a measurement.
{"material": "Rh(111) on C-ended WC(0001) (tungsten carbide structure)", "family": "metal films on ceramics with which they would react", "design": {"metal": "Rh(111)", "substrate": "WC(0001):C"}, "interface": "Rh(111) on C-ended WC(0001) (tungsten carbide structure)", "metal_structure": "fcc", "model": "A clean film on a clean face, at 0 K. It is strained to a common cell with at least six of its atoms to a layer, and never to a smaller one or a multiple of that, even where the two lattices match, so it usually meets the face at many different sites. The work of adhesion is the work to part them, or twice the metal's surface energy if that is less. The contact angle follows from it by the Young–Dupré equation.", "method": "r²SCAN+rVV10 with PAW at 450 eV, in the DFT code. The learned potential PET-MAD searched for the face's reconstruction and the film's placing, and DFT relaxed the lowest that it found, with the ceramic's lower half held and the film's outer layers rigid. There is no dipole correction. Each material's crystal and surface energy, and an insulator's band edges, were calculated once beforehand, and aren't among this design's timed runs.", "check_against_measurements": {"summary": "This method failed its check. On 45 pairs that would react, changes in the work of adhesion were 1.3 J/m² from those of liquid drops, mostly read at second hand, where 0.45 was allowed and predicting none gives 0.94. Under half of the large changes had the right sign. The drops' works were divided by 0.78, for temperature. A real drop lies on the products of its reaction, while this film lies on the unreacted crystal. The angle was not scored, and the height and any barrier are unchecked.", "properties": {}}, "work_of_adhesion_J_per_m2": 5.34, "work_to_part_J_per_m2": 5.83, "work_to_part_before_sides_relax_J_per_m2": 6.88, "work_to_part_by_PET_MAD_J_per_m2": 5.74, "given_back_as_sides_relax_J_per_m2": {"film": 0.25, "ceramic": 0.79}, "contact_angle_degrees": 0, "metal_surface_energy_J_per_m2": 2.67, "ceramic_surface_energy_mean_of_both_faces_J_per_m2": 5.39, "first_layer_above_highest_ceramic_atom_angstrom": 1.5, "first_layer_to_nearest_ceramic_atom": {"Rh–W": {"least_angstrom": 2.77, "mean_angstrom": 3.01, "film_atoms": 12, "film_atoms_near_the_least": 9, "near_means_within_angstrom": 0.35}, "Rh–C": {"least_angstrom": 1.91, "mean_angstrom": 1.99, "film_atoms": 12, "film_atoms_near_the_least": 12, "near_means_within_angstrom": 0.35}}, "in_the_top_angstrom_of_a_cell_of_the_bare_face": "1 C", "area_angstrom2": 73.2, "film_principal_strains": [0.0442, -0.0603], "angle_as_laid_between_film_shortest_in_plane_bond_and_face_shortest_repeat_degrees": 13.9, "k_mesh": [4, 3, 1], "structure_relaxed_by_PET_MAD": {"cell_angstrom": [[-1.453, 7.552, 0.0], [-8.72, -5.035, 0.0], [0.0, 0.0, 26.21]], "elements": ["W", "W", "W", "W", "W", "W", "W", "W", "W", "W", "C", "C", "C", "C", "C", "C", "C", "C", "C", "C", "W", "W", "W", "W", "W", "W", "W", "W", "W", "W", "C", "C", "C", "C", "C", "C", "C", "C", "C", "C", "W", "W", "W", "W", "W", "W", "W", "W", "W", "W", "C", "C", "C", "C", "C", "C", "C", "C", "C", "C", "Rh", "Rh", "Rh", "Rh", "Rh", "Rh", "Rh", "Rh", "Rh", "Rh", "Rh", "Rh", "Rh", "Rh", "Rh", "Rh", "Rh", "Rh", "Rh", "Rh", "Rh", "Rh", "Rh", "Rh", "Rh", "Rh", "Rh", "Rh", "Rh", "Rh", "Rh", "Rh", "Rh", "Rh", "Rh", "Rh", "Rh", "Rh", "Rh", "Rh", "Rh", "Rh", "Rh", "Rh", "Rh", "Rh", "Rh", "Rh"], "positions_angstrom": [[-7.267, -2.518, 5.5], [-8.72, -0.0, 5.5], [-5.814, 5.034, 5.5], [-5.814, -0.0, 5.5], [-7.267, 2.517, 5.5], [-2.907, -0.0, 5.5], [-4.36, 2.517, 5.5], [-1.454, 7.551, 5.5], [-1.454, 2.517, 5.5], [-2.907, 5.034, 5.5], [-7.267, -0.839, 6.859], [-8.72, 1.678, 6.859], [-4.36, -0.839, 6.859], [-5.814, 1.678, 6.859], [-7.267, 4.195, 6.859], [-2.907, 1.678, 6.859], [-4.36, 4.195, 6.859], [-8.72, -3.357, 6.859], [-1.454, 4.195, 6.859], [-2.907, 6.712, 6.859], [-7.267, -2.517, 8.296], [-8.72, 0.0, 8.296], [-4.36, -2.517, 8.296], [-5.813, -0.0, 8.296], [-7.267, 2.517, 8.296], [-2.907, -0.0, 8.296], [-4.36, 2.517, 8.296], [0.0, 0.0, 8.296], [-1.453, 2.517, 8.296], [-2.907, 5.034, 8.296], [-7.275, -0.85, 9.687], [-8.734, 1.676, 9.703], [-4.349, -0.849, 9.687], [-5.808, 1.694, 9.694], [-5.805, -3.369, 9.703], [-2.906, 1.693, 9.704], [-4.346, 4.207, 9.717], [-8.711, -3.359, 9.699], [-1.464, 4.2, 9.711], [-1.46, -0.837, 9.715], [-7.235, -2.531, 11.153], [-8.726, -0.011, 11.172], [-4.354, -2.534, 11.171], [-5.812, -0.01, 11.126], [-7.284, 2.478, 11.172], [-2.923, 0.031, 11.169], [-4.35, 2.536, 11.172], [-0.019, 0.006, 11.147], [-1.415, 2.528, 11.153], [-2.911, 5.058, 11.213], [-7.234, -0.858, 12.393], [-8.843, 1.639, 12.506], [-4.386, -0.842, 12.377], [-5.816, 1.641, 12.397], [-5.801, -3.435, 12.471], [-2.863, 1.76, 12.442], [-4.343, 4.264, 12.574], [-8.626, -3.363, 12.521], [-1.418, 4.151, 12.471], [-1.509, -0.716, 12.536], [-9.57, 0.196, 14.012], [-10.302, 2.63, 13.895], [-12.186, 0.547, 14.043], [-14.582, -0.993, 13.969], [-7.673, 2.155, 14.014], [-11.134, 5.154, 13.949], [-12.891, 3.059, 14.001], [-14.818, 1.436, 14.283], [-8.517, 4.662, 13.922], [-12.176, -1.999, 13.962], [-15.456, 3.872, 14.25], [-8.595, 7.147, 14.281], [-8.309, 0.624, 16.387], [-8.853, 3.131, 16.296], [-10.826, 1.258, 16.313], [-13.046, -0.668, 16.318], [-15.014, -2.513, 16.362], [-9.434, 5.626, 16.306], [-11.381, 3.761, 16.3], [-13.351, 1.87, 16.394], [-15.612, -0.045, 16.334], [-11.963, 6.277, 16.252], [-13.907, 4.383, 16.372], [-15.922, 2.498, 16.453], [-6.861, 1.064, 18.523], [-7.346, 3.582, 18.523], [-9.405, 1.694, 18.523], [-11.464, -0.194, 18.523], [-13.522, -2.082, 18.523], [-7.83, 6.099, 18.523], [-9.889, 4.211, 18.523], [-11.948, 2.323, 18.523], [-14.007, 0.435, 18.523], [-10.374, 6.728, 18.523], [-12.432, 4.84, 18.523], [-14.491, 2.952, 18.523], [-9.929, 0.225, 20.71], [-10.414, 2.743, 20.71], [-12.473, 0.855, 20.71], [-14.532, -1.033, 20.71], [-7.87, 2.113, 20.71], [-10.898, 5.26, 20.71], [-12.957, 3.372, 20.71], [-15.016, 1.484, 20.71], [-8.355, 4.631, 20.71], [-11.988, -1.663, 20.71], [-15.501, 4.001, 20.71], [-8.839, 7.148, 20.71]]}, "structure_relaxed_by_DFT": {"cell_angstrom": [[-1.453, 7.552, 0.0], [-8.72, -5.035, 0.0], [0.0, 0.0, 26.21]], "elements": ["W", "W", "W", "W", "W", "W", "W", "W", "W", "W", "C", "C", "C", "C", "C", "C", "C", "C", "C", "C", "W", "W", "W", "W", "W", "W", "W", "W", "W", "W", "C", "C", "C", "C", "C", "C", "C", "C", "C", "C", "W", "W", "W", "W", "W", "W", "W", "W", "W", "W", "C", "C", "C", "C", "C", "C", "C", "C", "C", "C", "Rh", "Rh", "Rh", "Rh", "Rh", "Rh", "Rh", "Rh", "Rh", "Rh", "Rh", "Rh", "Rh", "Rh", "Rh", "Rh", "Rh", "Rh", "Rh", "Rh", "Rh", "Rh", "Rh", "Rh", "Rh", "Rh", "Rh", "Rh", "Rh", "Rh", "Rh", "Rh", "Rh", "Rh", "Rh", "Rh", "Rh", "Rh", "Rh", "Rh", "Rh", "Rh", "Rh", "Rh", "Rh", "Rh", "Rh", "Rh"], "positions_angstrom": [[-7.267, -2.518, 5.5], [-8.72, -0.0, 5.5], [-5.814, 5.034, 5.5], [-5.814, -0.0, 5.5], [-7.267, 2.517, 5.5], [-2.907, -0.0, 5.5], [-4.36, 2.517, 5.5], [-1.454, 7.551, 5.5], [-1.454, 2.517, 5.5], [-2.907, 5.034, 5.5], [-7.267, -0.839, 6.859], [-8.72, 1.678, 6.859], [-4.36, -0.839, 6.859], [-5.814, 1.678, 6.859], [-7.267, 4.195, 6.859], [-2.907, 1.678, 6.859], [-4.36, 4.195, 6.859], [-8.72, -3.357, 6.859], [-1.454, 4.195, 6.859], [-2.907, 6.712, 6.859], [-7.267, -2.517, 8.296], [-8.72, 0.0, 8.296], [-4.36, -2.517, 8.296], [-5.813, 0.0, 8.296], [-7.267, 2.517, 8.296], [-2.907, 0.0, 8.296], [-4.36, 2.517, 8.296], [0.0, 0.0, 8.296], [-1.453, 2.517, 8.296], [-2.907, 5.034, 8.296], [-7.273, -0.845, 9.67], [-8.734, 1.675, 9.678], [-4.354, -0.847, 9.671], [-5.806, 1.685, 9.674], [-5.806, -3.365, 9.68], [-2.903, 1.692, 9.679], [-4.349, 4.204, 9.693], [-8.714, -3.357, 9.684], [-1.468, 4.2, 9.689], [-1.456, -0.842, 9.692], [-7.242, -2.538, 11.136], [-8.737, -0.01, 11.155], [-4.349, -2.533, 11.152], [-5.812, -0.006, 11.145], [-7.292, 2.488, 11.15], [-2.908, 0.026, 11.145], [-4.357, 2.539, 11.154], [-0.014, 0.006, 11.131], [-1.424, 2.517, 11.142], [-2.906, 5.053, 11.191], [-7.261, -0.871, 12.314], [-8.812, 1.642, 12.44], [-4.358, -0.838, 12.309], [-5.841, 1.673, 12.326], [-5.788, -3.41, 12.408], [-2.889, 1.733, 12.377], [-4.352, 4.238, 12.503], [-8.636, -3.378, 12.49], [-1.416, 4.131, 12.419], [-1.481, -0.745, 12.468], [-9.611, 0.183, 13.94], [-10.318, 2.624, 13.894], [-12.255, 0.602, 14.01], [-14.558, -1.05, 13.928], [-7.713, 2.112, 14.017], [-11.046, 5.142, 13.968], [-12.906, 3.094, 13.977], [-14.863, 1.41, 14.175], [-8.458, 4.611, 13.921], [-12.102, -1.962, 13.901], [-15.452, 3.865, 14.124], [-8.63, 7.12, 14.174], [-8.313, 0.604, 16.294], [-8.835, 3.112, 16.247], [-10.843, 1.208, 16.247], [-12.984, -0.706, 16.269], [-14.991, -2.553, 16.286], [-9.368, 5.628, 16.251], [-11.374, 3.721, 16.241], [-13.396, 1.808, 16.3], [-15.545, -0.068, 16.262], [-11.905, 6.246, 16.222], [-13.9, 4.344, 16.272], [-15.946, 2.464, 16.338], [-6.86, 1.027, 18.442], [-7.344, 3.544, 18.442], [-9.403, 1.656, 18.442], [-11.462, -0.232, 18.442], [-13.521, -2.12, 18.442], [-7.828, 6.061, 18.442], [-9.887, 4.173, 18.442], [-11.946, 2.285, 18.442], [-14.005, 0.397, 18.442], [-10.372, 6.69, 18.442], [-12.431, 4.803, 18.442], [-14.49, 2.915, 18.442], [-9.928, 0.188, 20.629], [-10.412, 2.705, 20.629], [-12.471, 0.817, 20.629], [-14.53, -1.071, 20.629], [-7.869, 2.076, 20.629], [-10.897, 5.222, 20.629], [-12.956, 3.334, 20.629], [-15.014, 1.446, 20.629], [-8.353, 4.593, 20.629], [-11.987, -1.7, 20.629], [-15.499, 3.964, 20.629], [-8.838, 7.11, 20.629]]}, "work_of_adhesion_is_capped": "The calculated work to part is larger than the metal's own work of cohesion, so the work of adhesion is the latter. The work to part is the interface's, and a margin of under about 0.1 J/m² doesn't settle which would break first.", "notes_on_the_results": {"warnings": ["The ceramic's top, from which the height is taken, is at its highest C, and 0.23 Å above the bare face's. Of the atoms in its outer 1 Å, 7 of 10 C have risen by 0.10 to 0.23 Å. The rest have kept their heights within 0.1 Å.", "By PET-MAD's energies of known phases, these two would react, by 0.16 eV an atom. This is their contact before any new phase has grown."]}, "run_times": ["search of a film's placings with PET-MAD (108 atoms): 87 s on 16 vCPUs (AMD EPYC).", "r²SCAN+rVV10 relaxation of a slab, 5 runs (48 to 108 atoms): 71 to 986 s each on 16 vCPUs (Intel Xeon)."]}